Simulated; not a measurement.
{"formula": "Ca3P2", "space_group": "P-3m1", "property": "band gap", "method": {"name": "HSE06, without phonons or spin–orbit coupling, but for the values that name the coupling", "program": "dft", "known_error": "In our tests on 150 semiconductors to which it gave 1 to 4 eV, HSE06 missed the measured gap by 0.3 eV on average, and was up to about 1 eV too narrow in ionic ones."}, "caution": "The crystal's structure or ground state is in some doubt; see the notes after the results.", "values": {"band_gap_eV": 1.95, "gap_type": "indirect", "valence_top_at": "Γ", "conduction_bottom_at": "K", "least_direct_gap_eV": 2.63, "least_direct_gap_at": "Γ", "band_gap_with_spin_orbit_eV": 1.95}, "structure": {"cell": {"a": 4.674, "c": 6.906}, "sites": [["Ca", "1a", 0, 0, 0], ["Ca", "2d", "1/3", "2/3", 0.3379], ["P", "2d", "1/3", "2/3", 0.7716]], "relaxed_in": "r²SCAN+rVV10", "starting_structure": "a calculated one from the Open Quantum Materials Database"}, "ground_state": {"method": "r²SCAN+rVV10", "program": "dft", "energy_above_hull_meV_per_atom": 12, "band_gap_eV": 1.54, "magnetic_order": "none"}, "notes_on_the_results": {"notes": ["Spin–orbit coupling doesn't change the gap in r²SCAN on this structure, and so is taken not to change HSE06's.", "The remaining notes are on the crystal's structure and ground state.", "The crystal lies 12 meV per atom above another structure of this formula, one from OQMD in space group C2/m."]}, "run_times": {"this_property": ["HSE06 single point with band energies (5 atoms, 100 k-points, bands at 5 k-points): 11 s on 16 vCPUs (AMD EPYC).", "r²SCAN single point, 2 runs (5 atoms): 5 s (100 k-points) and 9 s (384 k-points) on 4 vCPUs (AMD EPYC).", "r²SCAN single point with band energies, 2 runs (5 atoms, 100 k-points): 5 s (bands at 7 k-points) and 10 s (bands at 69 k-points) on 4 vCPUs (AMD EPYC).", "r²SCAN+SOC single point with band energies (5 atoms, 100 k-points, with a search for the band edges over many further k-points): 5 s on 16 vCPUs (AMD EPYC).", "Together these used 6.2 vCPU-minutes.", "Of these, the runs added for a study of the band edges with spin–orbit coupling (methods run: r²SCAN, r²SCAN+SOC) used 3.3 vCPU-minutes.", "A calculation may also rest on runs that weren't added for it."]}}